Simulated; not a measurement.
{"formula": "HfCo", "space_group": "Immm", "property": "altermagnetism and spin splitting", "method": {"name": "r²SCAN", "program": "dft", "known_error": "Its classing of a given order agreed with a second analysis for all 137 antiferromagnets in our tests, so it is as sure as the calculated order and structure."}, "notes": ["The values leave out spin–orbit coupling.", "The remaining notes are on the crystal's structure and ground state.", "r²SCAN puts the magnetic metals Cr, Fe and Co too low in energy beside many of their compounds, so one that has been made can seem unstable, most of all where that element is among its competing phases.", "r²SCAN can give a metal moments that are too large, or that the real one lacks, and can choose the wrong order."], "values": {"is_altermagnet": false, "largest_spin_moment_within_a_sphere_μB": 1.11}, "structure": {"cell": {"a": 3.157, "b": 4.212, "c": 14.205}, "sites": [["Hf", "2a", 0, 0, 0], ["Hf", "4j", 0.5, 0, 0.3262], ["Co", "2c", 0.5, 0.5, 0], ["Co", "4j", 0.5, 0, 0.143]], "relaxed_in": "r²SCAN", "starting_structure": "a calculated one from the Alexandria database"}, "ground_state": {"method": "r²SCAN", "program": "dft", "energy_above_hull_meV_per_atom": 109, "magnetic_order": "antiferromagnetic"}, "notes_on_the_results": {"notes": ["In the calculated order, spins are parallel out to 3.16 Å, and opposed in all of the Co2–Co2 pairs at 4.02 Å and in none at 4.06 Å. An element's sites are numbered as they come in the structure. The real crystal's pattern can be another.", "It isn't an altermagnet, since a translation takes one spin's atoms to the other's, which makes the two spins' bands the same at every k-point. None of the orders that were searched is one.", "The remaining notes are on the crystal's structure and ground state.", "The crystal lies 109 meV per atom above another structure of this formula, a measured one (COD 1525530) in space group Pm-3m."]}}